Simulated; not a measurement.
{"material": "amorphous SiO₂/largely crystalline HfO₂ with an oxide layer of 50% P and 50% W", "family": "dipole layers between amorphous silica and largely crystalline hafnia", "design": {"dopant": "W", "codopant": "P", "share": 50}, "added_cations_1e14_per_cm2": {"P": 3.63, "W": 3.63}, "method": "Learned potentials made this structure. NEP89 quenched the two films, and PET-MAD relaxed them, and then, with every mass set to 25 u, melted the middle of the stack at 5000 K, held it at 3200 K for 4.5 ps, cooled it to 1400 K in 9 ps and then to 100 K, and relaxed it. r²SCAN at 500 eV (PAW, Γ point, dipole correction) then relaxed it for up to 12 steps, towards 0.12 eV/Å. Atoms tagged 0 stayed where the potentials put them, and those tagged 2 moved as one body. The undoped stacks' and crystalline oxides' values were calculated beforehand in the DFT code, with the same PAW files. A threshold shift is the vacuum step of a blank, which is the same stack with a layer of HfO₂, less this stack's. In trials with P alone, no chain of bonds joined the silica to the hafnia in 3 of 16 cells. The shift of such a cell is that of two separate faces with the oxide between them, and not of a bonded gate stack.", "check_against_measurements": "This method missed its check: for six elements, differences between mean shifts were 0.32 V off, where 0.25 was allowed and predicting no change gives 0.44. That supports a large change's direction, and not its size. The other quantities are unchecked. No measured shift was compared for P. No measured shift was compared for W.", "limits": "There is no silicon channel, gate metal or fixed charge, and the layer was put at the interface by hand. The potentials have no explicit long-range electrostatics. PET-MAD's energies favour large dipoles more than r²SCAN's do, so it probably exaggerates differences between layers. The slab's free faces can set its gap. The melt's height is fixed by an assumed volume for each oxide, which the added thickness mostly repeats.", "note": "This is one small glass. Its step scatters from glass to glass by 0.6 to 1.2 V, depending on the layer, so only the mean of many is a prediction. A state's shares are as the DFT code divides it among the atoms, and another division would give other shares.", "zero_of_the_shifts": "The blank only adds HfO₂ to HfO₂, which should shift nothing, yet its vacuum step lies 0.26 ± 0.05 V from that of the stack with no layer, for an unknown cause. So the zero of these shifts is unsure by about that much, and those from the blank were mostly more negative than the measured ones.", "threshold_shift_of_all_cells_V": {"mean": -0.335, "standard_error": 0.097, "cells": 124, "mean_from_the_stack_with_no_layer": -0.058}, "r2SCAN": {"vacuum_step_hafnia_less_silica_eV": -1.778, "slab_gap_eV": 2.856, "highest_filled_state_shares": {"O": 0.93, "Si": 0.0, "Hf": 0.02, "W": 0.0, "P": 0.05}, "lowest_empty_state_shares": {"O": 0.4, "Si": 0.0, "Hf": 0.05, "W": 0.54, "P": 0.01}, "threshold_shift_V": 0.802, "largest_force_left_eV_per_angstrom": 0.062, "dopants": {"P": {"effective_coordination_number": 3.91, "oxygen_bond_angstrom": 1.532, "share_of_its_oxygens_on_Si": 0.0, "share_of_its_oxygens_on_Hf": 0.67}, "W": {"effective_coordination_number": 4.4, "oxygen_bond_angstrom": 1.817, "share_of_its_oxygens_on_Si": 0.06, "share_of_its_oxygens_on_Hf": 0.47}}, "Si_O_Si_bridges": 47, "oxygens_on_one_Si": 2, "O_O_bonds": 0}, "structure_from_the_learned_potentials": {"cell_angstrom": [10.5, 10.5, 31.0], "elements": "O O O O O O Si O Si Si Si O O O O O Si Si Si O O O O O O Si Si Si O O O Si O O O O Si O O O O Si O O O O Si Si O O Si Si O O Si O O O O O Si Si Si Si O O O Si O O O Si O O Hf O O Hf O Hf O O O Hf O Hf O O O O Hf O Hf Hf Hf Hf O O O O O O Hf O O O Hf O Hf O O O O Hf O O Hf Hf O O O Hf O O Hf O Hf O O O Hf Hf O O O Hf Hf O O O O Hf O O O O O O O O W W P O W O O O O O O O P W O P O P O O O O O O", "tags": "101110011011010001010010011000100001011110010000100011110011111001010101211122122221221112212111211211222111121122221212211221122111221221112221111111111111111111111111111111", "positions_angstrom": [[7.755, 2.601, 9.999], [5.072, 6.774, 6.667], [6.492, 4.902, 9.423], [9.79, 4.687, 18.043], [0.984, 8.289, 12.13], [7.881, 7.636, 6.33], [1.552, 8.604, 6.672], [5.796, 9.038, 10.708], [4.864, 5.229, 9.619], [4.148, 9.952, 6.505], [8.239, 0.169, 11.934], [4.938, 6.729, 10.222], [2.979, 3.093, 6.574], [7.678, 3.487, 17.358], [3.766, 5.393, 8.397], [9.77, 1.144, 8.762], [4.413, 2.364, 6.806], [5.624, 9.231, 12.314], [8.202, 1.289, 9.166], [4.186, 4.168, 10.632], [1.189, 4.68, 8.156], [5.832, 3.13, 6.498], [1.86, 0.301, 12.336], [2.469, 7.542, 7.537], [9.342, 5.638, 5.609], [1.322, 6.752, 11.81], [3.384, 0.831, 12.082], [9.357, 4.074, 6.056], [6.7, 7.83, 8.522], [0.802, 9.751, 7.536], [1.088, 6.367, 10.241], [0.252, 5.694, 9.017], [4.373, 0.968, 5.958], [9.897, 6.681, 8.017], [2.63, 5.498, 6.074], [7.574, 6.88, 10.692], [3.447, 0.871, 8.959], [8.23, 1.737, 12.382], [0.69, 9.886, 10.127], [5.923, 2.811, 12.045], [0.367, 5.855, 12.826], [7.42, 2.819, 6.778], [1.883, 1.278, 8.776], [9.208, 4.658, 15.59], [0.444, 3.66, 5.968], [4.423, 2.023, 8.394], [1.805, 4.212, 6.699], [0.62, 0.262, 8.775], [7.088, 9.829, 12.723], [3.784, 10.035, 8.098], [9.432, 7.019, 6.477], [6.34, 7.835, 6.944], [4.457, 10.29, 12.766], [9.41, 5.064, 9.773], [6.269, 7.646, 10.059], [2.868, 6.563, 12.19], [8.34, 2.939, 5.37], [7.462, 1.465, 7.711], [5.262, 7.731, 12.868], [3.741, 0.693, 10.514], [4.536, 3.628, 12.135], [7.89, 5.312, 10.309], [4.146, 6.552, 13.194], [3.541, 6.37, 7.122], [8.438, 3.956, 7.454], [7.976, 0.104, 10.284], [2.795, 9.296, 5.8], [7.459, 2.9, 11.584], [5.598, 9.187, 6.38], [9.723, 10.155, 12.294], [0.24, 7.899, 5.933], [0.697, 9.819, 11.742], [7.778, 3.038, 23.612], [6.015, 2.833, 20.439], [2.424, 6.588, 21.534], [9.136, 6.516, 20.072], [7.777, 10.039, 23.613], [3.939, 1.284, 24.109], [1.094, 6.406, 19.317], [1.274, 6.533, 25.204], [7.822, 1.286, 25.57], [10.306, 6.535, 23.811], [10.305, 3.035, 23.813], [7.549, 3.196, 21.565], [2.569, 4.784, 25.581], [1.274, 3.033, 25.205], [1.172, 1.004, 21.23], [3.809, 10.375, 19.781], [1.197, 4.876, 21.493], [7.821, 4.786, 25.568], [6.528, 3.033, 25.199], [3.612, 8.25, 22.004], [9.191, 4.784, 24.097], [2.318, 2.949, 21.432], [5.033, 4.506, 20.236], [7.778, 9.811, 21.522], [0.128, 1.284, 25.625], [1.305, 8.368, 21.05], [0.887, 2.995, 19.743], [5.382, 1.283, 25.63], [0.702, 2.538, 16.687], [3.699, 6.992, 14.686], [1.274, 10.033, 25.205], [0.127, 4.785, 25.627], [2.528, 6.537, 23.623], [5.273, 4.456, 18.118], [10.146, 4.743, 20.145], [6.409, 4.942, 21.755], [2.208, 2.71, 18.035], [10.304, 10.033, 23.814], [2.264, 9.375, 16.28], [3.588, 1.33, 22.039], [5.052, 10.034, 23.818], [6.528, 6.533, 25.198], [2.569, 1.287, 25.582], [5.381, 8.283, 25.63], [3.879, 8.137, 16.266], [9.192, 1.284, 24.097], [0.195, 0.102, 16.313], [2.526, 3.038, 23.622], [7.779, 6.538, 23.612], [7.599, 6.596, 21.515], [1.884, 0.632, 18.111], [2.569, 8.286, 25.579], [3.941, 8.283, 24.108], [9.09, 8.221, 21.952], [10.194, 8.228, 19.83], [5.381, 4.784, 25.63], [7.82, 8.285, 25.567], [8.865, 3.152, 20.064], [2.663, 10.072, 21.501], [9.967, 1.431, 20.096], [0.127, 8.282, 25.627], [5.052, 3.034, 23.818], [4.71, 9.818, 17.124], [6.528, 10.032, 25.199], [9.192, 8.284, 24.097], [3.446, 6.067, 19.74], [8.682, 1.328, 21.886], [6.566, 8.252, 21.566], [5.053, 6.533, 23.816], [3.939, 4.783, 24.109], [2.526, 10.04, 23.623], [3.41, 3.16, 19.803], [6.045, 1.326, 17.911], [5.757, 7.429, 16.712], [6.596, 0.129, 20.114], [9.348, 9.991, 20.158], [7.879, 4.458, 11.714], [0.624, 6.798, 15.527], [5.311, 10.313, 18.807], [5.666, 3.0, 17.104], [2.41, 6.074, 18.556], [4.634, 4.975, 13.075], [9.99, 6.054, 14.499], [8.261, 8.276, 18.333], [7.824, 5.927, 17.138], [3.708, 4.769, 21.934], [8.977, 4.789, 21.955], [5.829, 3.322, 15.441], [9.591, 1.33, 18.134], [2.868, 7.193, 17.66], [1.291, 10.002, 17.254], [6.865, 7.234, 18.138], [8.965, 1.782, 15.652], [8.642, 4.612, 17.065], [6.518, 6.167, 19.6], [9.996, 1.538, 16.646], [8.773, 7.214, 14.286], [3.497, 2.409, 12.54], [2.274, 4.78, 17.816], [5.729, 8.527, 18.997], [3.872, 2.477, 17.03], [0.664, 8.979, 18.201]]}, "structure_after_r2SCAN": {"cell_angstrom": [10.5, 10.5, 31.0], "elements": "O O O O O O Si O Si Si Si O O O O O Si Si Si O O O O O O Si Si Si O O O Si O O O O Si O O O O Si O O O O Si Si O O Si Si O O Si O O O O O Si Si Si Si O O O Si O O O Si O O Hf O O Hf O Hf O O O Hf O Hf O O O O Hf O Hf Hf Hf Hf O O O O O O Hf O O O Hf O Hf O O O O Hf O O Hf Hf O O O Hf O O Hf O Hf O O O Hf Hf O O O Hf Hf O O O O Hf O O O O O O O O W W P O W O O O O O O O P W O P O P O O O O O O", "tags": "101110011011010001010010011000100001011110010000100011110011111001010101211122122221221112212111211211222111121122221212211221122111221221112221111111111111111111111111111111", "positions_angstrom": [[7.802, 2.614, 9.987], [5.072, 6.774, 6.667], [6.511, 4.874, 9.41], [9.863, 4.326, 17.762], [0.993, 8.245, 12.129], [7.881, 7.636, 6.33], [1.552, 8.604, 6.672], [5.804, 9.004, 10.71], [4.879, 5.196, 9.598], [4.148, 9.952, 6.505], [8.252, 0.154, 11.932], [4.97, 6.683, 10.234], [2.979, 3.093, 6.574], [7.757, 3.142, 17.058], [3.766, 5.393, 8.397], [9.77, 1.144, 8.762], [4.413, 2.364, 6.806], [5.645, 9.2, 12.313], [8.202, 1.289, 9.166], [4.191, 4.096, 10.561], [1.189, 4.68, 8.156], [5.832, 3.13, 6.498], [1.872, 0.251, 12.331], [2.469, 7.542, 7.537], [9.342, 5.638, 5.609], [1.376, 6.734, 11.748], [3.392, 0.778, 12.072], [9.357, 4.074, 6.056], [6.7, 7.83, 8.522], [0.802, 9.751, 7.536], [1.108, 6.405, 10.184], [0.252, 5.694, 9.017], [4.373, 0.968, 5.958], [9.897, 6.681, 8.017], [2.63, 5.498, 6.074], [7.592, 6.857, 10.686], [3.447, 0.871, 8.959], [8.259, 1.722, 12.372], [0.698, 9.871, 10.118], [5.937, 2.728, 11.953], [0.483, 5.744, 12.726], [7.42, 2.819, 6.778], [1.883, 1.278, 8.776], [9.274, 4.347, 15.312], [0.444, 3.66, 5.968], [4.423, 2.023, 8.394], [1.805, 4.212, 6.699], [0.62, 0.262, 8.775], [7.103, 9.808, 12.723], [3.784, 10.035, 8.098], [9.432, 7.019, 6.477], [6.34, 7.835, 6.944], [4.467, 10.244, 12.759], [9.427, 5.052, 9.783], [6.286, 7.618, 10.057], [2.941, 6.555, 12.037], [8.34, 2.939, 5.37], [7.462, 1.465, 7.711], [5.292, 7.699, 12.879], [3.753, 0.655, 10.505], [4.557, 3.546, 12.053], [7.901, 5.288, 10.306], [4.191, 6.468, 13.06], [3.541, 6.37, 7.122], [8.438, 3.956, 7.454], [7.962, 0.107, 10.285], [2.795, 9.296, 5.8], [7.484, 2.877, 11.568], [5.598, 9.187, 6.38], [9.729, 10.115, 12.274], [0.24, 7.899, 5.933], [0.704, 9.777, 11.73], [7.857, 2.674, 23.337], [6.098, 2.5, 20.148], [2.498, 6.24, 21.263], [9.21, 6.141, 19.797], [7.856, 9.675, 23.338], [4.018, 0.92, 23.835], [1.152, 6.036, 19.004], [1.353, 6.169, 24.93], [7.9, 0.922, 25.295], [10.385, 6.171, 23.536], [10.384, 2.671, 23.538], [7.637, 2.829, 21.284], [2.648, 4.42, 25.306], [1.353, 2.669, 24.93], [1.266, 0.649, 20.939], [3.916, 10.04, 19.523], [1.282, 4.526, 21.212], [7.9, 4.422, 25.293], [6.608, 2.669, 24.924], [3.691, 7.888, 21.73], [9.27, 4.42, 23.822], [2.413, 2.589, 21.152], [5.123, 4.171, 19.966], [7.884, 9.461, 21.255], [0.207, 0.92, 25.35], [1.397, 8.002, 20.742], [0.975, 2.643, 19.462], [5.461, 0.919, 25.356], [0.788, 2.2, 16.403], [3.659, 6.754, 14.548], [1.354, 9.669, 24.93], [0.206, 4.421, 25.352], [2.607, 6.173, 23.349], [5.345, 4.131, 17.832], [10.229, 4.381, 19.865], [6.506, 4.587, 21.473], [2.288, 2.382, 17.759], [10.383, 9.669, 23.539], [2.374, 9.111, 16.049], [3.668, 0.969, 21.769], [5.131, 9.67, 23.543], [6.607, 6.169, 24.924], [2.648, 0.923, 25.307], [5.46, 7.919, 25.355], [3.974, 7.878, 16.084], [9.27, 0.92, 23.823], [0.269, -0.232, 16.05], [2.605, 2.674, 23.347], [7.858, 6.174, 23.337], [7.685, 6.241, 21.239], [1.905, 0.311, 17.904], [2.648, 7.922, 25.304], [4.02, 7.919, 23.833], [9.19, 7.854, 21.673], [10.264, 7.855, 19.528], [5.46, 4.42, 25.355], [7.9, 7.921, 25.292], [8.953, 2.786, 19.792], [2.749, 9.714, 21.215], [10.058, 1.065, 19.801], [0.206, 7.918, 25.352], [5.131, 2.67, 23.543], [4.823, 9.554, 16.901], [6.607, 9.668, 24.925], [9.271, 7.92, 23.822], [3.503, 5.69, 19.475], [8.793, 0.97, 21.622], [6.674, 7.904, 21.301], [5.132, 6.169, 23.541], [4.018, 4.419, 23.834], [2.605, 9.676, 23.348], [3.496, 2.813, 19.528], [6.213, 1.019, 17.664], [5.861, 7.143, 16.456], [6.691, -0.149, 19.92], [9.443, 9.63, 19.878], [7.885, 4.44, 11.721], [0.566, 6.574, 15.48], [5.441, 10.047, 18.569], [5.74, 2.671, 16.834], [2.488, 5.732, 18.278], [4.703, 4.911, 12.949], [10.022, 5.848, 14.35], [8.421, 7.912, 18.039], [7.891, 5.583, 16.882], [3.801, 4.403, 21.664], [9.064, 4.421, 21.683], [5.868, 3.012, 15.173], [9.652, 1.008, 17.844], [2.967, 6.888, 17.441], [1.356, 9.684, 17.009], [6.971, 6.926, 17.872], [9.054, 1.448, 15.356], [8.712, 4.274, 16.785], [6.571, 5.862, 19.325], [10.077, 1.212, 16.36], [8.776, 6.976, 14.132], [3.512, 2.359, 12.511], [2.389, 4.447, 17.511], [5.921, 8.273, 18.734], [3.971, 2.075, 16.8], [0.746, 8.627, 17.92]]}, "run_times": ["melt and quench of 2 cells with the learned potential PET-MAD, 64 runs (174 atoms): 2,220 to 6,675 s each on 4 vCPUs (AMD EPYC, Intel Xeon).", "r²SCAN relaxation, 128 runs (174 atoms): 137 to 687 s each on 16 vCPUs (AMD EPYC, Intel Xeon).", "HSE06 single point, 4 runs (174 atoms): 412 to 804 s each on 16 vCPUs (AMD EPYC, Intel Xeon)."]}